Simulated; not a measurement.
{"material": "amorphous SiO₂/largely crystalline HfO₂ with an oxide layer of 50% Rb and 50% Ta", "family": "dipole layers between amorphous silica and largely crystalline hafnia", "design": {"dopant": "Rb", "codopant": "Ta", "share": 50}, "added_cations_1e14_per_cm2": {"Rb": 3.63, "Ta": 3.63}, "method": "Learned potentials made this structure. NEP89 quenched the two films, and PET-MAD relaxed them, and then, with every mass set to 25 u, melted the middle of the stack at 5000 K, held it at 3200 K for 4.5 ps, cooled it to 1400 K in 9 ps and then to 100 K, and relaxed it. r²SCAN at 500 eV (PAW, Γ point, dipole correction) then relaxed it for up to 12 steps, towards 0.12 eV/Å. Atoms tagged 0 stayed where the potentials put them, and those tagged 2 moved as one body. The undoped stacks' and crystalline oxides' values were calculated beforehand in the DFT code, with the same PAW files. A threshold shift is the vacuum step of a blank, which is the same stack with a layer of HfO₂, less this stack's.", "check_against_measurements": "This method missed its check: for six elements, differences between mean shifts were 0.32 V off, where 0.25 was allowed and predicting no change gives 0.44. That supports a large change's direction, and not its size. The other quantities are unchecked. No measured shift was compared for Rb.", "limits": "There is no silicon channel, gate metal or fixed charge, and the layer was put at the interface by hand. The potentials have no explicit long-range electrostatics. PET-MAD's energies favour large dipoles more than r²SCAN's do, so it probably exaggerates differences between layers. The slab's free faces can set its gap. The melt's height is fixed by an assumed volume for each oxide, which the added thickness mostly repeats.", "note": "This is one small glass. Its step scatters from glass to glass by 0.6 to 1.2 V, depending on the layer, so only the mean of many is a prediction. A state's shares are as the DFT code divides it among the atoms, and another division would give other shares.", "zero_of_the_shifts": "The blank only adds HfO₂ to HfO₂, which should shift nothing, yet its vacuum step lies 0.26 ± 0.05 V from that of the stack with no layer, for an unknown cause. So the zero of these shifts is unsure by about that much, and those from the blank were mostly more negative than the measured ones.", "threshold_shift_of_all_cells_V": {"mean": -1.18, "standard_error": 0.084, "cells": 128, "mean_from_the_stack_with_no_layer": -0.916}, "r2SCAN": {"vacuum_step_hafnia_less_silica_eV": 0.345, "slab_gap_eV": 3.657, "highest_filled_state_shares": {"O": 0.95, "Si": 0.0, "Hf": 0.05, "Rb": 0.0, "Ta": 0.0}, "lowest_empty_state_shares": {"O": 0.65, "Si": 0.33, "Hf": 0.0, "Rb": 0.02, "Ta": 0.0}, "threshold_shift_V": -1.733, "largest_force_left_eV_per_angstrom": 0.057, "dopants": {"Rb": {"effective_coordination_number": 5.69, "oxygen_bond_angstrom": 2.937, "share_of_its_oxygens_on_Si": 0.48, "share_of_its_oxygens_on_Hf": 0.36}, "Ta": {"effective_coordination_number": 4.64, "oxygen_bond_angstrom": 1.931, "share_of_its_oxygens_on_Si": 0.17, "share_of_its_oxygens_on_Hf": 0.61}}, "Si_O_Si_bridges": 47, "oxygens_on_one_Si": 3, "O_O_bonds": 0}, "structure_from_the_learned_potentials": {"cell_angstrom": [10.5, 10.5, 29.0], "elements": "O O O Si O O Si Si O O O O O O Si O O Si Si O O O Si O O Si Si Si Si O O O Si Si O O O O O O O O O Si O Si O O O O O O Si Si Si O Si O Si O Si O O Si O Si Si O O O O O O O Hf O O O Hf O O O Hf O O O O Hf Hf Hf O Hf Hf Hf O Hf Hf O Hf O Hf Hf O O O Hf Hf O O O O O Hf O O O Hf O O O Hf Hf O Hf O Hf Hf O O O O O O O O O Hf O O O O O O O Rb Rb O O Rb O O O Rb O Ta Ta O O O Ta Ta O O O", "tags": "00101011101100111000011000001111010101111000110011001100011111110000110021212221121112122211212111211121221221111212221222212111111222112222121211111111111111111111", "positions_angstrom": [[1.993, 1.491, 8.596], [4.124, 2.274, 7.2], [2.154, 8.66, 12.323], [9.264, 4.665, 5.675], [8.864, 10.008, 10.32], [5.684, 2.677, 5.168], [5.549, 0.041, 9.065], [3.682, 3.804, 10.963], [7.004, 0.911, 9.358], [8.797, 4.752, 7.23], [7.404, 8.452, 11.884], [0.887, 5.704, 9.391], [2.145, 7.383, 7.66], [10.11, 0.345, 8.352], [6.392, 5.201, 10.399], [10.054, 8.835, 12.244], [3.513, 3.577, 9.392], [0.971, 0.713, 7.589], [4.201, 2.12, 5.594], [4.209, 0.537, 5.232], [8.827, 8.846, 5.685], [3.661, 2.464, 11.858], [8.502, 0.227, 8.928], [0.707, 1.694, 6.306], [6.186, 9.282, 5.664], [2.077, 8.446, 6.427], [9.853, 7.606, 5.995], [4.667, 9.713, 6.052], [4.618, 1.14, 11.641], [4.854, 8.079, 12.36], [7.76, 4.887, 11.25], [6.656, 4.68, 8.885], [0.854, 7.152, 8.624], [8.859, 3.697, 11.02], [7.365, 2.613, 7.299], [5.151, 4.478, 11.164], [4.688, 10.034, 7.641], [5.706, 9.183, 9.946], [0.644, 6.536, 11.913], [0.862, 8.205, 9.915], [9.379, 3.356, 18.124], [10.065, 7.369, 7.621], [2.804, 2.816, 5.021], [7.881, 3.848, 8.216], [4.007, 10.34, 12.269], [7.556, 1.615, 12.996], [1.689, 9.894, 7.032], [1.978, 3.761, 7.298], [10.387, 4.134, 11.3], [6.088, 6.752, 10.435], [3.549, 8.567, 5.752], [7.71, 10.076, 7.688], [3.577, 8.919, 13.174], [0.988, 5.273, 10.964], [2.926, 2.761, 8.166], [8.186, 3.61, 5.002], [1.425, 3.113, 5.912], [4.617, 1.007, 9.995], [8.632, 9.497, 11.826], [8.298, 0.145, 12.929], [5.944, 8.181, 11.182], [8.53, 2.521, 12.048], [6.078, 1.514, 12.324], [0.864, 8.122, 11.563], [9.304, 6.249, 5.258], [7.235, 2.443, 5.676], [7.643, 9.903, 6.078], [7.726, 0.898, 5.386], [8.758, 3.239, 9.456], [2.454, 4.754, 11.415], [0.268, 4.088, 5.342], [0.856, 7.983, 5.443], [8.283, 4.847, 23.945], [9.362, 8.31, 20.407], [1.739, 3.094, 23.569], [7.33, 4.545, 16.312], [8.281, 1.348, 23.941], [0.268, 10.096, 22.184], [9.654, 8.345, 22.471], [4.141, 1.463, 20.254], [4.545, 5.256, 16.38], [0.266, 3.097, 22.182], [5.258, 8.297, 18.662], [8.921, 9.399, 18.149], [9.352, 4.778, 20.37], [2.99, 10.102, 21.986], [4.128, 8.295, 20.355], [1.74, 10.095, 23.572], [1.74, 6.594, 23.565], [6.99, 6.595, 23.573], [0.866, 10.129, 18.615], [2.917, 3.276, 19.867], [4.406, 8.347, 22.468], [2.457, 10.223, 19.948], [3.034, 8.347, 23.938], [7.949, 9.995, 19.776], [7.832, 6.507, 19.835], [6.825, 8.273, 20.102], [6.986, 3.095, 23.57], [2.061, 8.559, 16.519], [8.057, 2.906, 19.779], [0.089, 4.943, 18.787], [0.591, 1.346, 23.998], [1.899, 1.003, 16.688], [3.034, 4.845, 23.936], [9.654, 1.345, 22.47], [0.358, 1.504, 18.093], [5.843, 8.349, 23.998], [5.516, 3.094, 22.18], [6.339, 10.048, 18.389], [9.413, 1.296, 19.968], [1.641, 1.646, 19.805], [5.362, 1.296, 18.573], [2.992, 6.597, 21.982], [2.056, 5.66, 16.06], [5.518, 6.597, 22.183], [4.401, 1.345, 22.47], [0.593, 4.848, 23.995], [1.175, 6.607, 18.449], [8.242, 10.096, 21.987], [6.989, 10.096, 23.57], [9.652, 4.846, 22.47], [8.284, 8.345, 23.943], [5.992, 4.664, 17.781], [0.593, 8.343, 23.996], [2.695, 6.629, 19.914], [0.005, 8.293, 18.778], [6.909, 4.649, 19.668], [1.557, 4.798, 20.172], [3.495, 7.542, 14.306], [9.434, 1.343, 16.62], [8.24, 6.596, 21.987], [0.268, 6.595, 22.176], [5.842, 4.845, 23.995], [4.736, 8.558, 16.532], [9.862, 3.802, 15.294], [4.405, 4.845, 22.466], [5.84, 1.345, 23.996], [2.987, 3.091, 21.983], [3.032, 1.347, 23.946], [4.08, 4.935, 20.346], [8.238, 3.099, 21.986], [1.577, 8.376, 20.204], [5.52, 10.096, 22.177], [7.335, 9.904, 15.843], [5.668, 5.338, 13.915], [3.718, 10.081, 18.408], [7.6, 2.146, 14.517], [1.072, 1.699, 13.908], [3.042, 3.153, 15.065], [3.309, 9.97, 14.496], [9.224, 6.499, 18.385], [10.2, 6.489, 14.978], [6.828, 2.657, 17.959], [3.298, 7.235, 16.19], [3.341, 10.338, 16.371], [1.531, 3.493, 17.89], [3.716, 6.918, 18.198], [6.401, 6.631, 18.232], [2.974, 4.059, 16.559], [8.532, 2.99, 16.133], [6.843, 1.313, 20.096], [4.197, 3.301, 18.119], [4.812, 0.972, 16.555]]}, "structure_after_r2SCAN": {"cell_angstrom": [10.5, 10.5, 29.0], "elements": "O O O Si O O Si Si O O O O O O Si O O Si Si O O O Si O O Si Si Si Si O O O Si Si O O O O O O O O O Si O Si O O O O O O Si Si Si O Si O Si O Si O O Si O Si Si O O O O O O O Hf O O O Hf O O O Hf O O O O Hf Hf Hf O Hf Hf Hf O Hf Hf O Hf O Hf Hf O O O Hf Hf O O O O O Hf O O O Hf O O O Hf Hf O Hf O Hf Hf O O O O O O O O O Hf O O O O O O O Rb Rb O O Rb O O O Rb O Ta Ta O O O Ta Ta O O O", "tags": "00101011101100111000011000001111010101111000110011001100011111110000110021212221121112122211212111211121221221111212221222212111111222112222121211111111111111111111", "positions_angstrom": [[1.993, 1.491, 8.596], [4.124, 2.274, 7.2], [2.186, 8.723, 12.005], [9.264, 4.665, 5.675], [8.844, 9.964, 10.282], [5.684, 2.677, 5.168], [5.592, 0.06, 9.018], [3.654, 3.818, 10.946], [7.033, 0.955, 9.325], [8.797, 4.752, 7.23], [7.446, 8.343, 11.826], [0.91, 5.711, 9.385], [2.145, 7.383, 7.66], [10.11, 0.345, 8.352], [6.377, 5.17, 10.369], [10.053, 8.875, 12.232], [3.494, 3.62, 9.367], [0.971, 0.713, 7.589], [4.201, 2.12, 5.594], [4.209, 0.537, 5.232], [8.827, 8.846, 5.685], [3.602, 2.429, 11.752], [8.508, 0.23, 8.92], [0.707, 1.694, 6.306], [6.186, 9.282, 5.664], [2.077, 8.446, 6.427], [9.853, 7.606, 5.995], [4.667, 9.713, 6.052], [4.597, 1.151, 11.495], [4.869, 8.035, 12.203], [7.735, 4.834, 11.228], [6.627, 4.629, 8.862], [0.854, 7.152, 8.624], [8.872, 3.683, 10.988], [7.365, 2.613, 7.299], [5.12, 4.497, 11.141], [4.688, 10.034, 7.641], [5.824, 9.2, 9.87], [0.613, 6.578, 11.871], [0.746, 8.235, 9.844], [9.184, 3.378, 17.749], [10.065, 7.369, 7.621], [2.804, 2.816, 5.021], [7.881, 3.848, 8.216], [4.138, 10.29, 12.096], [7.485, 1.61, 12.819], [1.689, 9.894, 7.032], [1.978, 3.761, 7.298], [10.379, 4.16, 11.289], [6.13, 6.731, 10.309], [3.549, 8.567, 5.752], [7.71, 10.076, 7.688], [3.549, 8.893, 12.946], [0.984, 5.294, 10.966], [2.926, 2.761, 8.166], [8.186, 3.61, 5.002], [1.425, 3.113, 5.912], [4.598, 1.028, 9.853], [8.608, 9.461, 11.784], [8.174, 0.114, 12.834], [5.992, 8.15, 11.075], [8.587, 2.437, 11.939], [6.071, 1.584, 12.056], [0.819, 8.151, 11.479], [9.304, 6.249, 5.258], [7.235, 2.443, 5.676], [7.643, 9.903, 6.078], [7.726, 0.898, 5.386], [8.801, 3.257, 9.417], [2.444, 4.776, 11.414], [0.268, 4.088, 5.342], [0.856, 7.983, 5.443], [8.092, 4.846, 23.531], [9.171, 8.306, 19.984], [1.548, 3.094, 23.155], [7.144, 4.597, 15.995], [8.09, 1.347, 23.527], [0.076, 10.095, 21.77], [9.463, 8.344, 22.056], [3.942, 1.462, 19.851], [4.342, 5.224, 15.994], [0.074, 3.096, 21.768], [5.089, 8.295, 18.282], [8.744, 9.404, 17.737], [9.169, 4.802, 19.956], [2.799, 10.101, 21.572], [3.933, 8.285, 19.949], [1.549, 10.094, 23.157], [1.549, 6.593, 23.151], [6.799, 6.594, 23.159], [0.683, 10.124, 18.23], [2.726, 3.269, 19.467], [4.215, 8.346, 22.053], [2.257, 10.22, 19.562], [2.843, 8.346, 23.523], [7.768, 9.996, 19.37], [7.662, 6.517, 19.42], [6.642, 8.271, 19.7], [6.796, 3.094, 23.156], [1.848, 8.549, 16.158], [7.859, 2.916, 19.403], [-0.081, 4.948, 18.389], [0.4, 1.345, 23.583], [1.726, 0.997, 16.335], [2.843, 4.844, 23.522], [9.462, 1.344, 22.056], [0.161, 1.486, 17.724], [5.652, 8.348, 23.584], [5.325, 3.093, 21.765], [6.16, 10.054, 18.007], [9.22, 1.296, 19.528], [1.446, 1.65, 19.409], [5.188, 1.3, 18.196], [2.801, 6.596, 21.567], [1.864, 5.643, 15.647], [5.327, 6.596, 21.769], [4.21, 1.344, 22.056], [0.402, 4.847, 23.581], [1.012, 6.604, 18.031], [8.05, 10.095, 21.572], [6.798, 10.095, 23.156], [9.461, 4.845, 22.056], [8.093, 8.344, 23.529], [5.767, 4.666, 17.437], [0.402, 8.342, 23.582], [2.508, 6.624, 19.521], [-0.166, 8.293, 18.372], [6.724, 4.656, 19.286], [1.371, 4.796, 19.768], [3.369, 7.516, 13.993], [9.28, 1.377, 16.216], [8.049, 6.595, 21.573], [0.077, 6.594, 21.762], [5.651, 4.844, 23.58], [4.535, 8.554, 16.174], [9.632, 3.869, 14.901], [4.214, 4.844, 22.051], [5.649, 1.344, 23.582], [2.796, 3.09, 21.568], [2.842, 1.346, 23.531], [3.901, 4.927, 19.91], [8.047, 3.098, 21.572], [1.381, 8.366, 19.801], [5.329, 10.096, 21.763], [7.163, 9.892, 15.525], [5.723, 5.598, 13.756], [3.541, 10.063, 18.042], [7.375, 2.174, 14.304], [0.802, 1.598, 13.67], [2.806, 3.108, 14.664], [3.137, 9.961, 14.19], [9.051, 6.503, 17.956], [9.953, 6.56, 14.763], [6.639, 2.669, 17.582], [3.076, 7.212, 15.87], [3.172, 10.337, 16.043], [1.327, 3.496, 17.479], [3.558, 6.889, 17.814], [6.223, 6.631, 17.832], [2.77, 4.027, 16.147], [8.362, 3.053, 15.83], [6.651, 1.324, 19.718], [3.994, 3.276, 17.714], [4.64, 0.971, 16.184]]}, "run_times": ["melt and quench of 2 cells with the learned potential PET-MAD, 64 runs (164 atoms): 2,657 to 6,683 s each on 4 vCPUs (AMD EPYC, Intel Xeon).", "r²SCAN relaxation, 128 runs (164 atoms): 102 to 1,099 s each on 16 vCPUs (AMD EPYC, Intel Xeon).", "HSE06 single point, 4 runs (164 atoms): 450 to 1,037 s each on 16 vCPUs (AMD EPYC, Intel Xeon)."]}